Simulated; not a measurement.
{"step": "MoBr4* → MoBr3* + Br*", "covered_by": "Mo*, 24 in the cell, or 17.7 a nm²", "face": "Mo₃Si(110)", "about": "Part of a network of reactions for the thermal atomic layer deposition of Mo3Si on itself. The slab was cut from the crystal at rev-vdW-DF2's lattice (a = 4.891 Å), and is 6.7 Å thick, with its lowest 44% of atoms held and Si outermost. In rev-vdW-DF2 it had the lowest surface energy of 15 endings of 5 low-index faces that aren't polar, each in its smallest cell, at chemical potentials midway between those of the film's equilibria with its two neighbouring solids. In rev-vdW-DF2's tests of this slab with Cl, CO and an adatom, a finer k-mesh than the energies' moved an energy of adsorption by up to 0.008 eV (0.5%), a wider cell (where the site was the same) by 0.005 eV (0.3%), and more held layers by 0.05 eV (3.1%), where the percentages are of those energies' mean size.", "method": "Plane-wave PAW DFT in our DFT code. rev-vdW-DF2 made the structures and vibrations, from starts that learned potentials proposed, and r²SCAN+rVV10, optB88-vdW and RPBE are single points on those structures. optB88-vdW is close kin to rev-vdW-DF2, so their agreement shows little. RPBE has no dispersion, so it binds large fragments too weakly, to the slab and to each other. A star marks what is adsorbed. Energies are electronic, with no zero-point energy unless they say so. PET-MAD ran with D3 dispersion. The slab is Mo48Si24, with its lowest 32 atoms held, in a cell of 1.35 nm² by 25 Å, with a dipole correction. Its k-mesh is 2×2 shifted for structures and 3×3 shifted for energies, which are extrapolated from a Gaussian smearing of 0.2 eV. Each energy had a search for lower electronic states. rev-vdW-DF2's also tested for a magnet, and the other methods have spin only where it found one. In a bond or a structure the slab's atoms are marked (s) and the layer's (l), and z is from the slab's highest atom under the layer alone. Atoms count as bonded within 1.22 times the sum of their covalent radii plus 0.1 Å, and hollows of different stacking aren't told apart. Wavenumbers are with the slab held still, so by the reduced mass the stretch of a bond to one of its atoms is too low, by up to about half where that atom is much the lighter. The layer is held still too, so the stretch of a heavy atom's bond to one of its light atoms can be several times too low. The layer serves as the surface. Its atoms stay near their places in the lowest arrangement found in which all touch the slab, and none of the slab's moves by over about 1.8 Å. Each energy is taken against that layer alone. Whatever the equation names is added to the whole layer. Whether such a layer would form, or last at a process's temperature, isn't tested here. Each reactant and product is at its lowest found, in a cell of its own with the whole layer.", "the_layer_alone_in_rev-vdW-DF2": {"copies_by_their_bonds": {"Mo to 3 Mo and 3 Si": 8, "Mo to 2 Mo and 2 Si": 8, "Mo to 1 Si": 8}, "contacts_of_bonding_length_between_copies": {"Mo–Mo": 80}}, "search": "The learned potential PET-MAD began 18 scans and 40 guesses with the bonds half made, and refined the lowest. DFT tried 3 of its lowest paths, and a lower one may exist. Moves between sites are taken to be faster than the step.", "known_errors": ["Against 15 barriers of small molecules on Ru, Rh, Ir and NiAl, derived from measurements (three are those of functionals that match molecular beams, one of them RPBE), the mean absolute error was 0.41 eV (46% of the mean size) in rev-vdW-DF2, 0.50 (55%) in r²SCAN+rVV10, 0.35 (39%) in optB88-vdW and 0.16 (18%) in RPBE. On average rev-vdW-DF2 put the 7 from the gas 0.56 eV (77%) too low, the 5 splittings on the surface 0.29 eV (31%) too low and the 3 recombinations 0.28 eV (22%) too high. In rev-vdW-DF2, 29 differences between them of over 0.2 eV (0.87 on average) were 58% off, and 86% had the right sign. So rev-vdW-DF2 missed our pass mark (0.2 eV and 25%, with differences under 50% off and 85% right in sign). RPBE met it. Trends between faces are barely tested. No measured case had a halogen, a precursor or a large ligand, or was on Mo or a silicide.", "In all 26 whole reactions that were checked against tabulated enthalpies (of metal halides, carbonyls and RuO₄), all four methods put the way from the gaseous precursor to the film too far uphill, by a mean 1.6 to 1.9 eV a molecule (47% to 57% of the mean size). Their spread doesn't show this error, and how it's shared among the steps is unknown.", "That check is of clean faces. Among spectators only two values were checked, water's binding among O on Ru and CO's barrier to burning among O on Rh (with 0.44 of a layer, against the measured 0.5), and the mean absolute error was 0.18 eV (20% of the mean size) in rev-vdW-DF2, 0.33 (37%) in r²SCAN+rVV10, 0.18 (21%) in optB88-vdW and 0.27 (30%) in RPBE. These are too few for a pass.", "A lower arrangement may exist. A fragment that is no step's reactant has seldom had such a start.", "Of 161 random states and tops on covered faces, a search twice as long from another seed found one lower by over 0.1 eV for 29 (18%), by 1.12 eV at most, and only a higher one for 25. It found one for 1 of the 2 that had none.", "In 14 random cases with no spin in the narrower cells, VASP's r²SCAN+rVV10 gave the saddles' heights over their two ends within 0.008 eV of this program's on average (1.0% of their mean size), and 0.04 eV at worst."], "outcome": "On the lowest proposed path DFT found no saddle, and its start relaxed straight to the products. The top is no stationary point: DFT relaxed it with its reacting coordinates held where PET-MAD's path was highest, and with springs on any other bond within the adsorbate that was about to part.", "in_rev-vdW-DF2": {"apart": {"MoBr4*": "Mo to 5 Mo; Br to 2 Mo (×4)"}, "along_the_path": {"top": {"eV_against_the_top_on_the_structures_mesh": 0.0, "parting_Mo1–Br3_Å": 3.04, "bonded": "Mo to 6 Mo; Br to 1 Mo; Br to 3 Mo; Br to 2 Mo (×2)"}, "after": {"eV_against_the_top_on_the_structures_mesh": -1.25, "parting_Mo1–Br3_Å": 6.49, "bonded": "Mo to 6 Mo; Br to 1 Mo; Br to 2 Mo (×3)"}}, "at_the_top": {"bonds_to_the_slab_Å": {"Mo1–Mo(l)": [2.56, 2.58, 2.71, 2.82, 2.86, 2.87], "Br2–Mo(l)": [2.56], "Br3–Mo(l)": [2.69, 2.83, 2.83], "Br4–Mo(l)": [2.68, 2.68], "Br5–Mo(l)": [2.58, 2.77]}, "own_bonds_Å": {"Mo1–Br2": 2.69, "Mo1–Br3": 3.04, "Mo1–Br4": 2.76}, "bader_charge_e": -1.72, "bader_charges_e": {"Mo1": 0.36, "Br2": -0.52, "Br3": -0.52, "Br4": -0.51, "Br5": -0.53}, "work_function_eV": {"the_layer_alone": 4.19, "with_it": 4.46}, "wavenumbers_cm-1": "14i 22 53 67 70 75 84 97 124 133 143 155 164 182 203", "structure_Å": "Mo1 0.00 0.00 3.44; Br2 1.90 -0.84 5.16; Br3 -2.95 -0.10 4.13; Br4 -0.17 2.41 4.76; Br5 -0.56 -3.48 4.15; Mo(l) -0.10 -2.28 1.69; Mo(l) -1.71 1.94 2.62; Mo(l) 1.38 2.30 2.59; Mo(l) -2.11 -0.81 1.68; Mo(l) 0.42 0.64 1.00; Mo(l) 2.22 -1.04 2.63; Mo(l) -4.13 0.67 1.67; Mo(l) -2.61 -3.43 2.57"}}, "notes": ["Where a top lies below the reactants or the products, the barrier is only the rise to the higher of those."], "doubts": ["Some of these results are doubtful; see the notes after them."], "notes_on_the_results": {"doubts": ["In rev-vdW-DF2 2 of 4 starts of MoBr4* didn't stay as they were. The lowest of those became MoBr2* + 2 Br*, 1.62 eV below the given state, which may be short-lived.", "On PET-MAD 110 of 112 starts of MoBr4* broke up, so it may split as it lands. Its state is only the lowest that stayed whole."]}, "run_times": ["a search for a fragment's layers with the learned potential PET-MAD (100 atoms): 3,486 s on 16 vCPUs (AMD EPYC).", "anneals by molecular dynamics, and relaxations with a learned potential, and not DFT (96 atoms): 92 s on one shared H100.", "relaxations with a learned potential, and not DFT (96 atoms): 1 s on one shared H100.", "rev-vdW-DF2 relaxation of a slab in our DFT code, 4 runs (96 atoms): 214 to 279 s each on 16 vCPUs (AMD EPYC).", "rev-vdW-DF2 single point on a slab in our DFT code, with a search for lower electronic states, 4 runs (96 to 101 atoms): 31 to 802 s each on 16 vCPUs (AMD EPYC, Intel Xeon).", "a search for a fragment's poses with the learned potential PET-MAD (101 atoms): 2,831 s on 16 vCPUs (Intel Xeon).", "a search for a step's saddles with the learned potential PET-MAD (101 atoms): 1,633 s on 16 vCPUs (AMD EPYC).", "rev-vdW-DF2 search for a saddle and its ends in our DFT code, with the learned potential PET-MAD choosing the steps (101 atoms): 2,900 s on 16 vCPUs (Intel Xeon).", "r²SCAN+rVV10 single point on a slab in our DFT code, with a search for lower electronic states, 2 runs (96 to 101 atoms): 244 to 483 s each on 16 vCPUs (AMD EPYC, Intel Xeon).", "optB88-vdW single point on a slab in our DFT code, with a search for lower electronic states, 2 runs (96 to 101 atoms): 122 to 159 s each on 16 vCPUs (Intel Xeon).", "RPBE single point on a slab in our DFT code, with a search for lower electronic states, 2 runs (96 to 101 atoms): 129 to 139 s each on 16 vCPUs (Intel Xeon).", "rev-vdW-DF2 force constants of an adsorbate by finite differences in our DFT code (101 atoms): 970 s on 16 vCPUs (Intel Xeon)."]}